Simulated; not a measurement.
{"step": "Ni(iPr-amd)2* + H* → Ni(iPr-amd)* + HiPr-amd*", "abbreviations": {"HiPr-amd": "N,N'-diisopropylacetamidine, C8H18N2", "iPr-amd": "N,N'-diisopropylacetamidinate, C8H17N2"}, "face": "NiAl(100)", "about": "Part of a network of reactions for the thermal atomic layer deposition of NiAl on itself. The slab was cut from the crystal at rev-vdW-DF2's lattice (a = 2.881 Å), and is 8.6 Å thick, with its lowest 57% of atoms held and Al outermost. In rev-vdW-DF2 its surface energy is 26% above that of the lowest face that was tried, (110), at chemical potentials midway between those of the film's equilibria with its two neighbouring solids. In rev-vdW-DF2's tests of this slab with Cl, CO and an adatom, a finer k-mesh than the energies' moved an energy of adsorption by up to 0.02 eV (1.4%), a wider cell (where the site was the same) by 0.007 eV (0.4%), and more held layers by 0.03 eV (1.9%), where the percentages are of those energies' mean size.", "method": "Plane-wave PAW DFT in our DFT code. rev-vdW-DF2 made the structures and vibrations, from starts that learned potentials proposed, and r²SCAN+rVV10, optB88-vdW and RPBE are single points on those structures. optB88-vdW is close kin to rev-vdW-DF2, so their agreement shows little, and RPBE has no dispersion, so it binds large fragments too weakly. A star marks what is adsorbed. Each fragment is alone in its cell on a clean face, where a film that grows is crowded and rough. Energies are electronic, with no zero-point energy unless they say so. The slab is Al72Ni54, with its lowest 72 atoms held, in a cell of 1.49 nm² by 27.5 Å, with a dipole correction. Its k-mesh is 2×2 shifted for structures and 3×3 shifted for energies, which are extrapolated from a Gaussian smearing of 0.2 eV. Each energy had a search for lower electronic states. rev-vdW-DF2's also tested for a magnet, and the other methods have spin only where it found one. Wavenumbers are with the slab held still, so by the reduced mass the stretch of a bond to one of its atoms is too low, by up to about half where that atom is much the lighter. Reactants and products are each at their lowest found, and apart, from runs that aren't among those timed here. For a metal complex that any cycle doses, a whole silane, H2, O2, O3 and N2O, that is only among the forms in which it lands from the gas. Atoms count as bonded within 1.22 times the sum of their covalent radii plus 0.1 Å, and hollows of different stacking aren't told apart.", "search": "The learned potential PET-MAD began 64 scans, and refined the lowest. Another learned potential climbed from 32 copies of the lowest tops. DFT tried 1 of the lowest paths, and a lower one may exist. Moves between sites and conformers are taken to be faster than the step. One calculator jumped between all these structures, which is the likely cause of any warning on its trajectory's energy.", "known_errors": ["Against 15 barriers of small molecules on Ru, Rh, Ir and NiAl, derived from measurements (three are those of functionals that match molecular beams, one of them RPBE), the mean absolute error was 0.41 eV (46% of the mean size) in rev-vdW-DF2, 0.50 (55%) in r²SCAN+rVV10, 0.35 (39%) in optB88-vdW and 0.16 (18%) in RPBE. On average rev-vdW-DF2 put the 7 from the gas 0.56 eV (77%) too low, the 5 splittings on the surface 0.29 eV (31%) too low and the 3 recombinations 0.28 eV (22%) too high. In rev-vdW-DF2, 29 differences between them of over 0.2 eV (0.87 on average) were 58% off, and 86% had the right sign. So rev-vdW-DF2 missed our pass mark (0.2 eV and 25%, with differences under 50% off and 85% right in sign). RPBE met it. Trends between faces are barely tested. No measured case had a halogen, a precursor or a large ligand, or was on Mo or a silicide.", "In all 26 whole reactions that were checked against tabulated enthalpies (of metal halides, carbonyls and RuO₄), all four methods put the way from the gaseous precursor to the film too far uphill, by a mean 1.6 to 1.9 eV a molecule (47% to 57% of the mean size). Their spread doesn't show this error, and how it's shared among the steps is unknown.", "A random 162 steps were searched again on PET-MAD alone, about three times as hard and from another seed. In rev-vdW-DF2 its top was over 0.1 eV lower (about 14% of a typical barrier) in 24, and that much higher in 11. Only 10 of the lower ones were converged saddles that lead to the products, and those were at most 0.5 eV lower.", "As a test of the program alone, VASP made r²SCAN+rVV10 single points on the same structures for 1099 steps of smaller fragments without spin. Its barriers differed from our DFT code's by a mean 0.004 eV (0.6% of their mean size), and by at most 0.03."], "outcome": "On the lowest proposed path DFT couldn't converge this step's saddle, so the barrier is only an estimate, which may be too high or too low. The top is no stationary point: DFT relaxed it with its reacting coordinates held where PET-MAD's path was highest, and with springs on any other bond within the adsorbate that was about to part. ", "reaction_energy_eV": {"rev-vdW-DF2": -5.38, "r²SCAN+rVV10": -5.71, "optB88-vdW": -5.19, "RPBE": -3.87, "range": "1.84 eV, 37% of their mean size (0.52 eV without RPBE)", "signs": "agree"}, "in_rev-vdW-DF2": {"apart": {"Ni(iPr-amd)2*": "no bond to the slab", "H*": "H to 1 Al", "Ni(iPr-amd)*": "Ni to 4 Al and 1 Ni; C to 1 Al; N to 1 Al; N to 2 Al", "HiPr-amd*": "C to 1 Al; N to 2 Al; N to 1 Al"}, "at_the_top": {"bonds_to_the_slab_Å": {"Ni1–Al(s)": [2.88, 2.89, 2.98], "N7–Al(s)": [2.06], "N18–Al(s)": [2.07], "N34–Al(s)": [2.13], "N45–Al(s)": [2.06], "H56–Ni(s)": [1.6]}, "own_bonds_Å": {"C2–C6": 1.49, "Ni1–N7": 2.12, "C6–N7": 1.38, "N7–C8": 1.51, "C8–C10": 1.53, "C8–C14": 1.53, "Ni1–N18": 2.19, "C6–N18": 1.38, "N18–C19": 1.51, "C19–C21": 1.53, "C19–C25": 1.52, "C29–C33": 1.49, "Ni1–N34": 2.11, "C33–N34": 1.38, "N34–C35": 1.51, "C35–C37": 1.52, "C35–C41": 1.53, "Ni1–N45": 2.23, "C33–N45": 1.39, "N45–C46": 1.51, "C46–C48": 1.53, "C46–C52": 1.53, "Ni1–H56": 1.66}, "bader_charge_e": -2.42, "bader_charges_e": {"Ni1": 0.56, "C2": -0.01, "C6": 0.79, "N7": -1.29, "C8": 0.31, "C10": 0.01, "C14": -0.0, "N18": -1.28, "C19": 0.31, "C21": 0.02, "C25": -0.03, "C29": -0.02, "C33": 0.78, "N34": -1.26, "C35": 0.3, "C37": 0.02, "C41": 0.02, "N45": -1.27, "C46": 0.31, "C48": 0.02, "C52": -0.03}, "work_function_eV": {"clean": 4.24, "with_it": 2.72}, "d_band_centre_of_the_bonded_atoms_when_clean_eV": -1.97, "moment_of_the_cell_μB": 1.09, "largest_move_of_a_slab_atom_Å": 0.39}}, "notes": ["Ni(iPr-amd)2* is taken as it lands from the gas, with no full bond from its Ni to the slab. A form with one may be much lower, and may be the one in which it lands on another face.", "Whatever has over nine atoms other than H is in a wider cell than the rest. Each energy is taken against its own cell's clean slab.", "In rev-vdW-DF2, r²SCAN+rVV10, optB88-vdW the top lies below the reactants or the products, so the barrier is only the rise to the higher of those."], "notes_on_the_results": {"doubts": ["The minimum just before the top, with the reactants side by side, lies 1.84 eV below them apart, so the barrier from there is that much higher."]}, "run_times": ["a search for a fragment's poses with the learned potential PET-MAD (181 atoms): 2,712 s on 16 vCPUs (AMD EPYC).", "a search for a step's saddles with the learned potential PET-MAD (182 atoms): 9,065 s on 16 vCPUs (AMD EPYC).", "rev-vdW-DF2 search for a saddle and its ends in our DFT code, with the learned potential PET-MAD choosing the steps (182 atoms): 8,892 s on 16 vCPUs (AMD EPYC).", "rev-vdW-DF2 relaxation of a slab in our DFT code (126 atoms): 69 s on 16 vCPUs (Intel Xeon).", "rev-vdW-DF2 single point on a slab in our DFT code, with a search for lower electronic states, 2 runs (126 atoms): 41 to 721 s each on 16 vCPUs (AMD EPYC).", "r²SCAN+rVV10 single point on a slab in our DFT code, with a search for lower electronic states (126 atoms): 311 s on 16 vCPUs (Intel Xeon).", "optB88-vdW single point on a slab in our DFT code, with a search for lower electronic states (126 atoms): 259 s on 16 vCPUs (Intel Xeon).", "RPBE single point on a slab in our DFT code, with a search for lower electronic states (126 atoms): 196 s on 16 vCPUs (Intel Xeon).", "searches for saddles and their ends with a learned potential, and not DFT (182 atoms): 42 s on one shared H100.", "rev-vdW-DF2 single point on a slab in our DFT code, with a search for lower electronic states (182 atoms): 542 s on 32 vCPUs (AMD EPYC).", "r²SCAN+rVV10 single point on a slab in our DFT code, with a search for lower electronic states (182 atoms): 885 s on 32 vCPUs (AMD EPYC).", "optB88-vdW single point on a slab in our DFT code, with a search for lower electronic states (182 atoms): 386 s on 32 vCPUs (AMD EPYC).", "RPBE single point on a slab in our DFT code, with a search for lower electronic states (182 atoms): 302 s on 32 vCPUs (AMD EPYC).", "rev-vdW-DF2 force constants of an adsorbate by finite differences in our DFT code, 10 runs (182 atoms): 1,617 to 8,172 s each on 16 vCPUs (AMD EPYC, Intel Xeon)."]}